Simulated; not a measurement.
{"formula": "Cr2Ru5", "space_group": "C2/c", "property": "magnetic ground state among collinear orders", "method": {"name": "r²SCAN", "program": "dft", "known_error": "On metals of V to Ni other than oxides and halides in our tests, it told rightly whether a magnet has a net moment or is an antiferromagnet in 82 of 96, made strong magnets' net moments 14% too large on average, and gave moments to 13 of 22 that have no magnetic order. Its competing phases and elements may have used any of our builds. Put on one zero, their energies agreed within 0.13 meV per atom in nine of ten, but about one magnetic run in fifty ended in another state."}, "notes": ["The moments are spins alone, and a site's is that within a sphere whose radius is about 0.4 of its atom's shortest bond.", "A label such as Ru1 counts that element's sites, in the structure's order.", "r²SCAN puts the magnetic metals Cr, Fe and Co too low in energy beside many of their compounds, so one that has been made can seem unstable, most of all where that element is among its competing phases.", "Plain r²SCAN's moments in the antiferromagnetic metals that we tested were about right where the measured ones are large, but 1 to 2 μB too high where those are about 2 μB or less. Plain r²SCAN also gives moments, small or large, to many metals that have no magnetic order."], "caution": "Some of these results are doubtful; see the notes after them.", "structure": {"cell": {"a": 11.76, "b": 4.647, "c": 6.861, "beta": 95.08}, "sites": [["Cr", "8f", 0.0716, 0.1658, 0.1087], ["Ru", "4e", 0, 0.6684, 0.25], ["Ru", "8f", 0.1444, 0.333, 0.4664], ["Ru", "8f", 0.2121, 0.165, 0.8193]], "relaxed_in": "r²SCAN", "starting_structure": "a calculated one from the Alexandria database"}, "values": {"magnetic_order": "antiferromagnetic", "kind_of_order_is_decided_in_this_method": true, "net_moment_μB_per_formula_unit": 0.0, "site_moments_μB": {"Cr": [2.31, -2.31], "Ru1": [0.04, -0.04], "Ru2": [0.07, -0.07], "Ru3": [0.28, -0.28, 0.24, -0.24]}, "list_of_orders": [{"order": "the ground state's order (spins opposed in all of the Cr–Cr pairs at 2.70 Å, all at 2.75 Å, none at 3.73 Å, 5/6 at 4.59 Å and all at 4.63 Å)", "energy_meV_per_magnetic_atom": -27}, {"order": "parallel spins on Cr with Ru1 opposed", "energy_meV_per_magnetic_atom": 0}, {"order": "spins opposed in all of the Cr–Cr pairs at 2.70 Å, none at 2.75 Å, all at 3.73 Å, all at 4.59 Å and none at 4.63 Å", "energy_meV_per_magnetic_atom": 5.9}, {"order": "spins opposed in none of the Cr–Cr pairs at 2.70 Å, all at 2.75 Å, all at 3.73 Å, 1/6 at 4.59 Å and all at 4.63 Å", "energy_meV_per_magnetic_atom": 17.8}]}, "ground_state": {"method": "r²SCAN", "program": "dft", "energy_above_hull_meV_per_atom": 67}, "notes_on_the_results": {"notes": ["By their coarse meshes of k-points, the list's energies can be several meV off.", "Spins are opposed in all of the Cr–Cr pairs at 2.64 Å and in all at 2.68 Å.", "This is the lowest state found from 15 collinear starts. The list's distances and energies, per Cr, are from rougher runs with fewer k-points, on the structure relaxed from parallel spins. With the two compared states relaxed and with the full k-points, this state lies 39 meV per Cr below the state whose large Cr spins are parallel. The list leaves out further states, from +27 up.", "In its magnetic order, a distortion strains the crystal by up to 0.3% and shifts atoms by up to 0.02 Å, which is averaged out in the structure that is given."]}}